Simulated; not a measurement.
{"formula": "TiVMoRh", "space_group": "P4mm", "property": "plasma frequency and Fermi velocity", "method": {"name": "r²SCAN", "program": "The DFT code and BoltzTraP2 26.3.1", "known_error": "In our tests on 28 metals, its plasma frequencies missed the measured ones by 13% in the median and were mostly too high, most of all in the magnets Fe and FeSn, at 1.7 and 2.6 times the measured."}, "notes": ["BoltzTraP2 interpolated the bands from 5456 irreducible k-points. The sums over the Fermi surface are at 300 K, without spin–orbit coupling. The plasma frequency is Drude's, unscreened. All electrons are taken to have one mean free path λ, which isn't calculated. Correlations that make electrons heavier are left out."], "structure": {"cell": {"a": 3.075, "c": 6.151}, "sites": [["Ti", "1a", 0, 0, 0], ["V", "1a", 0, 0, 0.488], ["Mo", "1b", 0.5, 0.5, 0.2608], ["Rh", "1b", 0.5, 0.5, 0.7485]], "relaxed_in": "r²SCAN", "starting_structure": "a calculated one from the Alexandria database"}, "values": {"plasma_frequency_eV": 2.8, "rms_fermi_velocity_1e5_m_per_s": 3.31, "resistivity_times_mean_free_path_1e-16_ohm_m2": 22.9, "lowest_plasma_frequency_eV": 2.44, "highest_plasma_frequency_eV": 2.96, "resistivity_times_mean_free_path_along_best_axis_1e-16_ohm_m2": 20.7, "resistivity_times_mean_free_path_along_worst_axis_1e-16_ohm_m2": 29.0}, "ground_state": {"method": "r²SCAN", "program": "dft", "energy_above_hull_meV_per_atom": 66, "magnetic_order": "none"}, "notes_on_the_results": {"notes": ["The plasma frequency is 2.96 eV in the ab plane and 2.44 along c, with a root mean square of 2.80. On their own k-mesh, these sums have 0.40 states per eV and atom at the Fermi level.", "The resistivity times λ is 20.7 × 10⁻¹⁶ Ω m² in the ab plane and 29.0 along c, with a harmonic mean of 22.9."]}, "run_times": {"this_property": ["r²SCAN single point with band energies, 7 runs (4 atoms, 810 k-points): from 12 s (bands at 126 k-points) to 33 s (bands at 792 k-points) on 4 vCPUs (Intel Xeon), summing to 2.4 min.", "r²SCAN single point with band energies, 4 runs (4 atoms, 810 k-points): from 13 s (bands at 1,819 k-points) to 22 s (bands at 2,024 k-points) on 16 vCPUs, summing to 67 s.", "BoltzTraP2, band interpolation and Boltzmann transport, 4 runs (4 atoms, 5 bands): from 7 s (126 irreducible k-points) to 51 s (2,024 irreducible k-points) on 4 vCPUs (AMD EPYC), summing to 79 s.", "BoltzTraP2, band interpolation and Boltzmann transport (4 atoms, 5 bands, 5,456 irreducible k-points): 3.4 min on 32 vCPUs (AMD EPYC).", "Together these used 2.4 vCPU-hours."]}}